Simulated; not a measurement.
{"formula": "Sr8IrAg2", "space_group": "C2/m", "property": "orbital make-up of the electronic states", "method": {"name": "r²SCAN+rVV10, with Löwdin's projections of the states", "program": "our DFT code", "known_error": "In our tests on 61 crystals, our DFT code and VASP agreed within 0.05 eV on a centre and 1 point on a share nine times in ten, but another choice of orbitals often changes a share by 10 to 60% of itself, and typically moves a centre by 0.1 eV, or by 0.3 for an early metal's d and 0.7 for a metal's p."}, "notes": ["Our DFT code projects the states on free atoms' orbitals, made orthogonal by Löwdin's method, and our own script averages over energy, so counts and shares are approximate.", "The values leave out spin–orbit coupling."], "caution": "Some of these results are doubtful; see the notes after them.", "values": {"filled_shells": null, "shares_at_the_fermi_level_percent": null}, "structure": {"cell": {"a": 14.589, "b": 7.989, "c": 8.174, "beta": 90.75}, "sites": [["Sr", "4i", 0.1945, 0, 0.1073], ["Sr", "4i", 0.296, 0, 0.6044], ["Sr", "8j", 0.0419, 0.2465, 0.757], ["Ir", "2a", 0, 0, 0], ["Ag", "4i", 0.094, 0, 0.4531]], "relaxed_in": "r²SCAN+rVV10", "starting_structure": "a calculated one from the Alexandria database"}, "ground_state": {"method": "r²SCAN+rVV10", "program": "our DFT code", "energy_above_hull_meV_per_atom": 72, "magnetic_order": "ferromagnetic", "kind_of_order_is_decided_in_this_method": false}, "notes_on_the_results": {"notes": ["A run for this analysis departs from the ground state's: a moment differs by 0.63 μB. So one of the two isn't converged, or they are in different states. For that reason its figures, which follow, don't count as the crystal's values. Filled states per atom, of the shells that this analysis covers, with their centre, and in brackets their mean energies around the 10% and the 90% mark: Ir 5d, 9.0 electrons at −1.89 eV (−2.09 to −1.51); Ag 4d, 9.9 electrons at −5.00 eV (−5.49 to −4.60). Energies are from the Fermi level, and states are counted down to −12 eV. A shell may have gaps between its marks, and a little weight in a distant band can pull either one far out.", "A run for this analysis departs from the ground state's: a moment differs by 0.63 μB. So one of the two isn't converged, or they are in different states. For that reason its figures, which follow, don't count as the crystal's values. States at the Fermi level, per eV and per atom of each element: Sr 4d 0.522, Ir 5d 0.104 and Ag 4d 0.021. So the states there are 67% Sr 4d, 2% Ir 5d, 1% Ag 4d and 31% in other orbitals. The d shell of Sr is wide enough to take in part of its neighbours' states, so its share can be too high. All the states, of both spins, per eV and atom: 0.565 at the Fermi level. Below it they average 0.621 over 0.3 eV and 0.580 over 1.5 eV, and above it 0.797 and 1.026. Within 1.5 eV of the Fermi level, and averaged over about 0.1 eV, that density is highest (1.17) at +0.60 eV. It is lowest (0.46) at −1.45 eV.", "The remaining notes are on the crystal's structure and ground state.", "The magnetic order is undecided, since no order with opposed spins was tried. DFT often gives a metal weak moments that the real one lacks, so this one's may not be real."]}, "run_times": {"this_property": ["Our DFT code, r²SCAN+rVV10 single point with density of states, 4 runs (11 atoms, 800-point k-mesh for the density of states, spin-polarised): from 5.0 min (5×5×5 k-mesh) to 9.5 min (448 k-points) on 16 vCPUs (AMD EPYC), summing to 30 min.", "Of these, the runs added for the analysis of the shells (methods run: r²SCAN+rVV10) used 4.0 vCPU-hours.", "Of these, the runs added for the analysis of the Fermi level (methods run: r²SCAN+rVV10) used 3.9 vCPU-hours.", "A calculation may also rest on runs that weren't added for it."]}}